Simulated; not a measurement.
{"formula": "RhCu2Zn", "space_group": "I-4m2", "property": "plasma frequency and Fermi velocity", "method": {"name": "r²SCAN", "program": "The DFT code and BoltzTraP2 26.3.1", "known_error": "In our tests on 28 metals, its plasma frequencies missed the measured ones by 13% in the median and were mostly too high, most of all in the magnets Fe and FeSn, at 1.7 and 2.6 times the measured."}, "notes": ["BoltzTraP2 interpolated the bands from 338 irreducible k-points. The sums over the Fermi surface are at 300 K, without spin–orbit coupling. The plasma frequency is Drude's, unscreened. All electrons are taken to have one mean free path λ, which isn't calculated. Correlations that make electrons heavier are left out."], "caution": "The crystal's structure or ground state is in some doubt; see the notes after the results.", "structure": {"cell": {"a": 3.854, "c": 6.742}, "sites": [["Rh", "2a", 0, 0, 0], ["Cu", "2b", 0, 0, 0.5], ["Cu", "2c", 0, 0.5, 0.25], ["Zn", "2d", 0, 0.5, 0.75]], "relaxed_in": "r²SCAN", "starting_structure": "a calculated one from the Alexandria database"}, "values": {"plasma_frequency_eV": 5.85, "rms_fermi_velocity_1e5_m_per_s": 6.88, "resistivity_times_mean_free_path_1e-16_ohm_m2": 9.98, "lowest_plasma_frequency_eV": 5.4, "highest_plasma_frequency_eV": 6.66, "resistivity_times_mean_free_path_along_best_axis_1e-16_ohm_m2": 7.63, "resistivity_times_mean_free_path_along_worst_axis_1e-16_ohm_m2": 11.8}, "ground_state": {"method": "r²SCAN", "program": "dft", "energy_above_hull_meV_per_atom": 53, "magnetic_order": "none"}, "notes_on_the_results": {"notes": ["The plasma frequency is 5.40 eV in the ab plane and 6.66 along c, with a root mean square of 5.85. On their own k-mesh, these sums have 0.35 states per eV and atom at the Fermi level.", "The resistivity times λ is 11.8 × 10⁻¹⁶ Ω m² in the ab plane and 7.63 along c, with a harmonic mean of 9.98.", "The remaining notes are on the crystal's structure and ground state.", "Another structure of this formula, one from Alexandria in space group P4/mmm, lies 33 meV per atom below the crystal."]}, "run_times": {"this_property": ["r²SCAN single point with band energies, 3 runs (4 atoms, 800 k-points): from 18 s (bands at 163 k-points) to 25 s (bands at 338 k-points) on 4 vCPUs (Intel Xeon), summing to 64 s.", "BoltzTraP2, band interpolation and Boltzmann transport, 2 runs (4 atoms, 3 bands): 10 s (163 irreducible k-points) and 10 s (338 irreducible k-points) on 4 vCPUs (AMD EPYC).", "Together these used 5.6 vCPU-minutes."]}}